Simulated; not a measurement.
{"formula": "Ca3ZnGe3", "space_group": "C2/m", "property": "Bader charges", "method": {"name": "r²SCAN, with Bader's analysis of the density", "program": "our DFT code", "known_error": "In our tests on over 100 crystals, our DFT code's and VASP's mean charges of an element differed by 0.01 e in the median, and by about 0.3 e at most, in perchlorates, where our DFT code's match a calculation with all the electrons."}, "notes": ["Sites are numbered by element in the order of the structure's list, and are given only where an element's atoms differ by 0.05 e or more.", "A Bader charge is not an oxidation state: in a salt it's usually smaller, and in an alloy it also counts how the atoms share the space.", "Our own script averages the atoms' charges, and gives any maximum of the density on a bond between two like atoms of a non-metal or metalloid to those atoms.", "Electrons between the atoms, as in an electride, count as an atom's unless the density has a maximum there."], "values": {"mean_charges_e": {"Ca": 1.35, "Zn": -0.14, "Ge": -1.3}, "charges_of_unlike_sites_e": {"Ge1": -1.04, "Ge2": -1.36, "Ge3": -1.51}, "mean_basin_volumes_Å3": {"Ca": 14.9, "Zn": 19.2, "Ge": 32.0}}, "structure": {"cell": {"a": 10.676, "b": 4.516, "c": 14.194, "beta": 110.88}, "sites": [["Ca", "4i", 0.0347, 0, 0.3812], ["Ca", "4i", 0.0977, 0, 0.9222], ["Ca", "4i", 0.2436, 0, 0.226], ["Zn", "4i", 0.2577, 0, 0.6023], ["Ge", "4i", 0.3698, 0, 0.4603], ["Ge", "4i", 0.388, 0, 0.9239], ["Ge", "4i", 0.4596, 0, 0.7682]], "relaxed_in": "r²SCAN", "starting_structure": "a calculated one from the Alexandria database"}, "ground_state": {"method": "r²SCAN", "program": "our DFT code", "energy_above_hull_meV_per_atom": 29, "magnetic_order": "none"}, "run_times": {"this_property": ["Our DFT code, r²SCAN single point with Bader charges (14 atoms, 288 k-points): 20 s on 16 vCPUs (AMD EPYC)."]}}